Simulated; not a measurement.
{"formula": "BaPd2", "space_group": "Fd-3m", "property": "Seebeck coefficient against doping and temperature", "of": {"carriers": "holes"}, "method": {"name": "Boltzmann equation at a constant relaxation time, on HSE06's bands with spin–orbit coupling, as our own script fitted them to its levels and r²SCAN's", "program": "The DFT code and BoltzTraP2 26.3.1", "known_error": "In our tests on five undoped semimetals at 300 K, it had the wrong sign in two, and missed the measured coefficients by 8 to 79 μV/K, while it gave another, Fe₂VAl, a false gap of about 1 eV. In later tests with the DFT code on ScAs and WSi₂, whose bands overlap by over 1 eV, it had the right signs, and missed their small coefficients by up to 7 μV/K. Our only test on a doped crystal whose bands overlap by over 0.1 eV in r²SCAN was Cu₃SbSe₄, which is really a semiconductor, and there it missed measured coefficients by up to 370 μV/K."}, "notes": ["BoltzTraP2 interpolated the bands from 598 k-points that symmetry leaves distinct, and misses further points near the edges by about 2 meV.", "Each mass is that of one parabolic band with as many holes and the same conductivity or Seebeck coefficient. Those are of the holes alone, and count the undoped crystal's own among them.", "While one sign of carrier conducts, the coefficient depends on how the relaxation time changes with energy, and not on its length. The second set of values has scattering in proportion to the density of states, which in doped crystals missed measurements by more, nearly always falling short, and sometimes had the wrong sign. Among undoped semimetals it had the measured sign in CoSi, NbP, NbAs, TaAs and ScAs, but on r²SCAN's bands not in Fe₂VAl.", "Doping only moves the Fermi level in the static crystal's bands, which is crude at 10²¹ per cm³. Phonon drag and polarons are left out, and whether the crystal can be so doped or so heated isn't calculated."], "caution": "Some of these results are doubtful; see the notes after them.", "structure": {"origin_choice": 2, "cell": {"a": 8.013}, "sites": [["Ba", "8a", 0.125, 0.125, 0.125], ["Pd", "16d", 0.5, 0.5, 0.5]], "relaxed_in": "r²SCAN", "starting_structure": "a calculated one from the Materials Project"}, "values": {"net_doping_per_cm3": [1e+18, 1e+19, 1e+20, 1e+21], "seebeck_coefficient_microvolt_per_K": {"300 K": [-29, -29, -27, 10], "600 K": [-41, -40, -37, 18], "900 K": [-43, -42, -38, 20]}, "seebeck_coefficient_with_scattering_by_density_of_states_microvolt_per_K": {"300 K": [47, 47, 55, 20], "600 K": [89, 89, 88, 33], "900 K": [97, 97, 94, 40]}, "conductivity_over_relaxation_time_1e18_per_ohm_m_s": {"300 K": [86, 86, 82, 87], "600 K": [88, 88, 85, 89], "900 K": [92, 92, 90, 92]}, "undoped_seebeck_coefficient_microvolt_per_K": {"300 K": -29, "600 K": -41, "900 K": -43}, "undoped_seebeck_coefficient_with_scattering_by_density_of_states_microvolt_per_K": {"300 K": 46, "600 K": 89, "900 K": 97}, "undoped_conductivity_over_relaxation_time_1e18_per_ohm_m_s": {"300 K": 86, "600 K": 88, "900 K": 92}, "undoped_carriers_of_each_sign_per_cm3": {"300 K": 4.2e+20, "600 K": 4.8e+20, "900 K": 5.6e+20}, "fermi_level_below_the_valence_band_top_eV": {"300 K": [0.27, 0.27, 0.28, 0.56], "600 K": [0.3, 0.3, 0.31, 0.57], "900 K": [0.33, 0.33, 0.34, 0.58]}, "conductivity_mass_in_electron_masses": {"300 K": [0.23, 0.23, 0.24, 0.33], "600 K": [0.25, 0.26, 0.26, 0.32], "900 K": [0.27, 0.28, 0.28, 0.32]}, "seebeck_mass_in_electron_masses": {"300 K": [0.33, 0.33, 0.33, 0.36], "600 K": [0.38, 0.38, 0.38, 0.36], "900 K": [0.39, 0.39, 0.39, 0.35]}, "highest_power_factor_over_relaxation_time_1e10_W_per_m_K2_s": {"300 K": 0.84, "600 K": 2.8, "900 K": 3.7}, "doping_at_that_power_factor_per_cm3": {"300 K": 1e+21, "600 K": 1e+21, "900 K": 1e+21}, "seebeck_coefficient_at_that_power_factor_microvolt_per_K": {"300 K": 10, "600 K": 18, "900 K": 20}, "overlap_of_these_bands_eV": 0.59}, "ground_state": {"method": "r²SCAN", "program": "dft", "energy_above_hull_meV_per_atom": 0, "magnetic_order": "none"}, "notes_on_the_results": {"notes": ["The bands are r²SCAN's, corrected by a fit to HSE06's own levels at 71 k-points. Near the edges the fit misses a point that is left out of it by about 9 meV, on average.", "The bands have an overlap of 0.59 eV, against an overlap of 0.58 eV in r²SCAN with spin–orbit coupling. A narrow gap or an overlap can change much with the method, and these results with it. HSE06 was made self-consistent on a thin k-mesh, which can widen a narrow gap by about 0.05 eV.", "Within 0.3 eV of their top, the valence bands have maxima at a point near k = (0.17, 0.17, 0.17) (8 valleys). Here k is in the reciprocal axes of the conventional cell. Valleys with a barrier of under 15 meV between them count as one.", "If the real crystal has a gap, even HSE06 may leave it too narrow or closed, since the structure was relaxed without one, which can move the bonds that set it.", "The undoped crystal's own electrons and holes change the coefficient by 10 μV/K or more up to 10²⁰ per cm³ at 300 K, up to 10²⁰ at 600 K and up to 10²¹ at 900 K, and the second set's often at heavier doping and lower temperature too. Those values, of which some even have their sign reversed, hang on the overlap, and on giving electrons and holes the same relaxation time.", "The undoped values hang on the overlap, and the coefficient above all on the assumption that electrons and holes have the same relaxation time. At 300, 600 and 900 K the two sets disagree even in its sign, so the bands alone don't settle it.", "The highest power factor is sought among the dopings of 10¹⁷ to 10²¹ per cm³ that give the coefficient the carriers' own sign, and leave the Fermi level within 0.5 eV of the overlap. At 300, 600 and 900 K it is still rising at one of those limits. At 300, 600 and 900 K its coefficient is under 100 μV/K in size, so the carriers' own conduction of heat would leave a poor thermoelectric."]}, "run_times": {"this_property": ["r²SCAN+SOC single point with band energies, 7 runs (6 atoms, 432 k-points): from 10 s (bands at 20 k-points) to 41 s (bands at 127 k-points) on 16 vCPUs (AMD EPYC), summing to 2.8 min.", "r²SCAN+SOC single point with band energies, 3 runs (6 atoms, 432 k-points): from 16 s (bands at 4 k-points) to 23 s (bands at 11 k-points) on 4 vCPUs (AMD EPYC), summing to 57 s.", "Gaussian-process model of a hybrid's correction to the bands, 4 runs: 2 to 3 s each on 4 vCPUs (Intel Xeon), summing to 10 s.", "HSE06+SOC single point with band energies, 3 runs (6 atoms, 3×3×3 k-mesh, light settings): from 4.4 min (bands at 20 k-points) to 5.6 min (bands at 27 k-points) on 16 vCPUs (AMD EPYC), summing to 15 min.", "BoltzTraP2, band interpolation and Boltzmann transport (6 atoms, 9 bands, 598 irreducible k-points): 23 s on 4 vCPUs (Intel Xeon).", "BoltzTraP2, band interpolation and search for valleys (6 atoms, 9 bands, 598 irreducible k-points): 19 s on 4 vCPUs (Intel Xeon).", "Together these used 4.8 vCPU-hours."]}}